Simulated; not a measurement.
{"molecule": "MgH(NEtMe)", "what": "The cross section and rate for the ionisation of (ethylmethylamido)hydridomagnesium by electrons, with its polarisability, in the gas", "formula": "C3H9MgN", "ligands": {"NEtMe": "ethylmethylamido"}, "about": "Each species is calculated as one molecule in vacuum, in its lowest form found. Molecules are chosen to fill series, and some have never been made.", "series": ["The ions of MH(NEtMe), in the gas", "The ions of Mg(NEtMe)X, in the gas", "The ions of MgHX, in the gas", "The ions of MgH₂₋ₙ(NEtMe)ₙ, in the gas"], "method": {"structure": "The lowest form found of the neutral, a singlet, from starts that the learned potential OrbMol-v2 proposed. It was relaxed in ωB97X-D3(BJ), in PySCF.", "cross_section": "The binary-encounter-Bethe (BEB) model of Kim and Rudd (Phys. Rev. A 50, 3954), a formula with no fitted constant, on the binding and kinetic energies of Hartree–Fock orbitals from PySCF 2.15.1. Those are in def2-TZVP. The level with the largest share (99%) of the orbital that ωB97X-D3(BJ)'s ion lacks is moved to ωB97M-V's vertical ionisation energy, as is any that lies above that, and the others keep Hartree–Fock's energies, which are often too deep. The rates depend strongly on those levels, so they're rougher than the peak. It's the total over all the ions that a collision gives, but leaves out excitation followed by autoionisation. Orbitals of like energies are listed together. Atoms beyond Ne have that basis uncontracted, and SBKJC core potentials, after Huo and Kim (Chem. Phys. Lett. 319, 576). Ionisation from those cores is left out.", "on_G₀W₀'s_levels": "The same sum, on ωB97X-D3(BJ)'s orbitals in that basis, with their binding energies from PySCF's G₀W₀ (density-fitted, by analytic continuation), and with no level moved. Each estimates a band of the photoelectron spectrum, without spin–orbit coupling, though beyond about 20 eV a real band often breaks up into satellites. Levels that DFT puts deeper than 40 eV only keep DFT's energies, and are marked so. A level's make-up is Löwdin's, in the free atoms' orbitals.", "dipole_and_polarisability": "ωB97M-V without its VV10 term, in PySCF, with all electrons in x2c-TZVPPall and diffuse functions. The polarisability is the electronic part alone, from the dipole in small static fields."}, "checks_against_measurements": ["On 13 measured peak cross sections of main-group molecules (etchants, CO2 and halides of Si, Ga, Ge and Sn), BEB on Hartree–Fock's levels is off by a mean of 1.54 Å² (20.6%), and it misses the limits that were set beforehand (20% in values, 50% in their differences, and 85% of those with the right sign). Its mean signed error is -9.8%, and its largest is 3.71 Å². Its differences between related molecules are 38% off, and 10 of the 11 that are clearly not zero have the right sign. On those 13, BEB on G₀W₀'s levels is off by 22.7%, and misses the limits too. On 7 more (alcohols, oxides of nitrogen and C2H2), which are too few to judge, the two are off by 12.5% and 20.6%, or 16.1% and 19.5% with a rough value for SiMe4.", "The rates, and the cross sections away from the peak, aren't checked.", "On 240 measured photoelectron bands up to 20 eV, of 50 small closed-shell molecules with no metal (matched in order), G₀W₀ is off by a mean of 0.24 eV (1.6%) and at most 1.0 eV, which passes the limit of 3% that was set beforehand. On 58 measured first bands of closed shells, many with heavy atoms, G₀W₀ is off by a mean of 0.15 eV (1.3%) and at most 0.5 eV, which passes the limit of 3% that was set beforehand. Radicals' aren't checked.", "On 16 measured polarisabilities (of hydrides, halides, three metallocenes and OsO4), ωB97M-V is off by a mean of 0.31 Å³ (3.6%), which passes the limit of 6% that was set beforehand, as do its trends. It had no case like this one, so this counts as unchecked."], "vertical_ionisation_energy_eV": {"ωB97M-V": 7.44, "PBE0-D3(BJ)": 7.3, "r²SCAN-D4": 7.26, "B2GP-PLYP-D3(BJ)": 7.44, "CCSD(T)": 7.53}, "Hartree–Fock_orbitals_[binding_eV,kinetic_eV,electrons]": [[8.5, 38.3, 2, "moved to the ionisation energy"], [10.5, 15.3, 2], [11.9, 32.5, 2], [13.1, 38.4, 2], [13.4, 28.4, 2], [14.3, 30.8, 2], [15.2, 26.4, 2], [16.0, 29.0, 2], [16.7, 30.0, 2], [17.1, 24.1, 2], [21.4, 36.2, 2], [23.8, 37.5, 2], [27.4, 36.9, 2], [31.4, 44.8, 2], [305.7, 436.0, 6], [421.5, 601.9, 2]], "BEB_cross_section_Å²": {"8 eV": 0.131, "10 eV": 0.616, "12 eV": 1.32, "15 eV": 2.84, "20 eV": 5.92, "30 eV": 10.2, "50 eV": 13.5, "70 eV": 14.0, "100 eV": 13.4, "200 eV": 10.4, "500 eV": 5.97, "1000 eV": 3.59}, "its_peak": {"eV": 68, "Å²": 14.0}, "BEB_rate_coefficient_for_Maxwellian_electrons_m³_per_s": {"kT = 2 eV": {"value": 7.9e-16, "with_the_methods'_highest_and_lowest_ionisation_energies": [7.5e-16, 8.6e-16]}, "kT = 3 eV": {"value": 4.5e-15, "with_the_methods'_highest_and_lowest_ionisation_energies": [4.4e-15, 4.8e-15]}, "kT = 5 eV": {"value": 2.4e-14, "with_the_methods'_highest_and_lowest_ionisation_energies": [2.3e-14, 2.4e-14]}, "kT = 10 eV": {"value": 1.1e-13, "with_the_methods'_highest_and_lowest_ionisation_energies": [1.1e-13, 1.1e-13]}}, "on_G₀W₀'s_levels": {"G₀W₀_levels_[binding_eV,kinetic_eV,electrons,make-up]": [[7.7, 38.9, 2, "76% N 2p"], [10.1, 19.9, 2, "65% H 1s"], [11.2, 29.3, 2, "34% N 2p, 28% H 1s"], [12.3, 39.1, 2, "62% C 2p"], [12.8, 29.1, 2, "53% C 2p, 45% H 1s"], [13.6, 31.6, 2, "53% C 2p, 35% H 1s"], [14.3, 26.8, 2, "55% C 2p, 33% H 1s"], [14.9, 29.5, 2, "56% C 2p, 20% H 1s"], [15.6, 30.7, 2, "57% C 2p, 22% H 1s"], [15.9, 24.4, 2, "61% C 2p, 28% H 1s"], [19.2, 37.1, 2, "31% C 2p, 28% H 1s"], [21.2, 38.6, 2, "40% C 2s, 33% H 1s"], [24.1, 37.9, 2, "50% C 2s, 27% H 1s"], [26.8, 45.2, 2, "38% N 2s, 33% C 2s"], [279.8, 435.5, 6, "99% C 1s", "DFT's"], [390.5, 601.4, 2, "100% N 1s", "DFT's"]], "BEB_cross_section_Å²": {"8 eV": 0.0629, "10 eV": 0.507, "12 eV": 1.33, "15 eV": 3.11, "20 eV": 6.58, "30 eV": 11.3, "50 eV": 14.7, "70 eV": 15.1, "100 eV": 14.4, "200 eV": 11.1, "500 eV": 6.38, "1000 eV": 3.83}, "its_peak": {"eV": 67, "Å²": 15.2}, "BEB_rate_coefficient_for_Maxwellian_electrons_m³_per_s": {"kT = 2 eV": 7.6e-16, "kT = 3 eV": 4.7e-15, "kT = 5 eV": 2.6e-14, "kT = 10 eV": 1.2e-13}, "agreement": "Its first level, at 7.70 eV, is 4% above ωB97M-V's vertical ionisation energy. Its peak is 8% above that on Hartree–Fock's levels, and its rate at kT = 3 eV is 4% above theirs."}, "in_ωB97M-V": {"dipole_moment_D": 0.99, "mean_polarisability_Å³": 11.6}, "atoms_in_ωB97X-D3(BJ)_Å": "Mg 0.000 0.000 0.000; H 1.659 -0.172 0.327; C -1.801 1.429 1.607; C -2.656 0.901 0.458; N -1.843 0.131 -0.458; C -2.609 -0.396 -1.562; H -1.342 0.597 2.177; H -2.379 2.021 2.332; H -0.996 2.092 1.232; H -3.486 0.292 0.880; H -3.142 1.761 -0.051; H -3.087 0.403 -2.168; H -1.968 -0.978 -2.246; H -3.426 -1.072 -1.230", "run_times": ["ωB97X-D3(BJ) relaxations of a neutral species, with its vibrations, and its single points in four functionals and with spin–orbit coupling, and its ions at that structure, its Hartree–Fock orbitals and its dipole in small fields, in PySCF (14 atoms): 422 s on 4 vCPUs (AMD EPYC).", "ωB97X-D3(BJ) single points of a neutral and its cation, with the neutral's Hartree–Fock orbitals and G0W0 levels, in PySCF (14 atoms): 35 s on 4 vCPUs (Intel Xeon)."]}